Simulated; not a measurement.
{"formula": "La2AgAu3In4", "space_group": "P-4m2", "property": "Bader charges", "method": {"name": "r²SCAN, with Bader's analysis of the density", "program": "our DFT code", "known_error": "In our tests on over 100 crystals, our DFT code's and VASP's mean charges of an element differed by 0.01 e in the median, and by about 0.3 e at most, in perchlorates, where our DFT code's match a calculation with all the electrons."}, "notes": ["Sites are numbered by element in the order of the structure's list, and are given only where an element's atoms differ by 0.05 e or more.", "A Bader charge is not an oxidation state: in a salt it's usually smaller, and in an alloy it also counts how the atoms share the space.", "Our own script averages the atoms' charges, and gives any maximum of the density on a bond between two like atoms of a non-metal or metalloid to those atoms.", "Electrons between the atoms, as in an electride, count as an atom's unless the density has a maximum there.", "The values leave out spin–orbit coupling."], "values": {"mean_charges_e": {"La": 1.62, "Ag": -0.48, "Au": -1.24, "In": 0.24}, "charges_of_unlike_sites_e": {"Au1": -1.03, "Au2": -1.34, "In1": 0.31, "In2": 0.32, "In3": 0.17}, "mean_basin_volumes_Å3": {"La": 24.6, "Ag": 22.5, "Au": 27.9, "In": 21.6}}, "structure": {"cell": {"a": 4.587, "c": 11.493}, "sites": [["La", "2g", 0, 0.5, 0.2473], ["Ag", "1a", 0, 0, 0], ["Au", "1b", 0.5, 0.5, 0], ["Au", "2g", 0, 0.5, 0.6378], ["In", "1c", 0.5, 0.5, 0.5], ["In", "1d", 0, 0, 0.5], ["In", "2g", 0, 0.5, 0.8695]], "relaxed_in": "r²SCAN", "starting_structure": "a calculated one from the Alexandria database"}, "ground_state": {"method": "r²SCAN", "program": "our DFT code", "energy_above_hull_meV_per_atom": 28, "magnetic_order": "none"}, "run_times": {"this_property": ["Our DFT code, r²SCAN single point with Bader charges (10 atoms, 384 k-points): 43 s on 4 vCPUs (AMD EPYC)."]}}